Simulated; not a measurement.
{"formula": "Ni2VGa", "space_group": "I4/mmm", "property": "relaxed structure and formation energy", "method": {"name": "r²SCAN", "program": "dft", "known_error": "On magnetic metals in our tests, it missed measured formation enthalpies by 0.08 eV per atom and volumes by 2% on average. Its competing phases and elements may have used any of our builds. Put on one zero, their energies agreed within 0.13 meV per atom in nine of ten, but about one magnetic run in fifty ended in another state."}, "notes": ["A learned potential took the relaxation's first steps, and DFT finished it. No distortion of lower symmetry was looked for, except any that an order of spins or orbitals brings, so the crystal may be unstable against one.", "The hull is built from a list of measured and predicted phases of these elements, in the same method. Most of those were relaxed by a learned potential and then loosely by DFT, which in a few left the potential's cell as it was.", "In our tests the cohesive energies of 22 transition metals missed by 0.4 eV per atom on average, and a compound carries its elements' errors in proportion.", "The states at the Fermi level are averaged over about 0.1 eV.", "r²SCAN can give a metal moments that are too large, or that the real one lacks, and can choose the wrong order."], "caution": "Some of these results are doubtful; see the notes after them.", "values": {"formation_energy_eV_per_atom": -0.309, "energy_above_hull_meV_per_atom": 10, "cohesive_energy_eV_per_atom": 4.51, "band_gap_eV": 0.0, "states_at_fermi_level_per_eV_per_atom": 0.54, "unenhanced_sommerfeld_coefficient_mJ_per_K2_per_mol_of_atoms": 1.27, "density_g_per_cm3": 8.29, "volume_Å3_per_atom": 11.93, "magnetic_order": "antiferromagnetic", "kind_of_order_is_decided_in_this_method": false, "net_moment_μB_per_formula_unit": 0.0, "dimensions_of_bonding": 3, "is_polar": false, "nearest_neighbours_Å": {"Ni–Ga": 2.5, "Ni–V": 2.5}, "neighbours": {"Ni": "4 V at 2.50 Å, 4 Ga at 2.50 Å and 4 Ni at 2.77 Å", "V": "8 Ni at 2.50 Å and 4 Ga at 2.77 Å", "Ga": "8 Ni at 2.50 Å and 4 V at 2.77 Å"}, "shortest_distances_of_other_pairs_Å": {"V–V": 3.91, "Ga–Ga": 3.91}, "lowest_mixture_of_other_formulas": [{"formula": "VNiGa", "space_group": "P6_3/mmc", "share_of_atoms": 0.6, "formation_energy_eV_per_atom": -0.346, "structure_is_from": "Alexandria"}, {"formula": "VNi6Ga", "space_group": "P4/mmm", "share_of_atoms": 0.4, "formation_energy_eV_per_atom": -0.279, "structure_is_from": "the Materials Project"}], "energy_above_that_mixture_meV_per_atom": 10}, "measured": ["Measured at an unlisted temperature, in space group Fm-3m: a = 5.806 Å (Dopovidi Akademii Nauk Ukrains'koi RSR, page 1329, 1962; COD 1522462). The relaxed volume is 2.5% smaller. The relaxed crystal is less symmetric than the measured one: its cell's shape differs by strains of up to 8.0%.", "Measured on VGaNi2 (Fm-3m): volume 12.23 Å³/atom (diffraction)."], "structure": {"cell": {"a": 3.912, "c": 6.235}, "sites": [["Ni", "4d", 0, 0.5, 0.25], ["V", "2a", 0, 0, 0], ["Ga", "2b", 0, 0, 0.5]], "relaxed_in": "r²SCAN", "before_relaxation": {"source": "a guess, made by putting other elements into another crystal's structure, and relaxing or resizing it with learned potentials", "space_group": "I4/mmm", "cell": {"a": 3.857, "c": 6.376}, "sites": [["Ni", "4d", 0, 0.5, 0.25], ["V", "2a", 0, 0, 0], ["Ga", "2b", 0, 0, 0.5]]}}, "notes_on_the_results": {"notes": ["The formation energy is relative to ferromagnetic fcc Ni, bcc V and α-Ga.", "Another structure of this formula, a measured one (COD 1522462) in space group Fm-3m, lies 5 meV per atom above the crystal, which counts as a tie, and has nearly the same volume.", "The relaxed crystal is itself among the listed phases, one built by analogy with a form of Ni₂MnGa.", "The magnetic order is undecided, since the lowest states are too close to rank with confidence."]}, "run_times": {"relaxation_and_ground_state": ["The learned potential PET-OMat, first guess at the structure, which DFT may not use (4 atoms): 7 s on 4 vCPUs (Intel Xeon).", "r²SCAN single point, 15 runs: from 4 s (4 atoms, 972 k-points, light settings) to 21 s (8 atoms, 512 k-points, spin-polarised, light settings) on 4 vCPUs (AMD EPYC), summing to 2.9 min.", "r²SCAN single point, 8 runs (spin-polarised): from 5 s (8 atoms, 512 k-points, light settings) to 76 s (16 atoms, 1,200 k-points) on 16 vCPUs (AMD EPYC), summing to 2.6 min.", "r²SCAN relaxation, 3 runs (4 atoms): from 10 s (9×9×9 k-mesh, 5 steps) to 17 s (800 k-points, spin-polarised, 6 steps) on 4 vCPUs, summing to 42 s.", "r²SCAN relaxation, 11 runs: from 4 s (8 atoms, 384 k-points, spin-polarised, 2 steps) to 33 s (8 atoms, 384 k-points, spin-polarised, 7 steps) on 16 vCPUs, summing to 3.1 min.", "r²SCAN single point with band energies (8 atoms, 2,400 k-points, bands at 209 k-points, spin-polarised): 17 s on 16 vCPUs (AMD EPYC).", "Together these used 1.9 vCPU-hours."]}}